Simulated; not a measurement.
{"title": "A matched pair for the selective deposition of Mo: MoCl₅, with no inhibitor, on hydroxylated Si and on SiO₂", "precursor": "MoCl₅ [molybdenum pentachloride]", "co-reactant": "H₂ [hydrogen]", "series": ["Selective deposition: MoCl₅ [molybdenum pentachloride], with no inhibitor, on two surfaces. The first is each member in turn, and the second is amorphous SiO₂ with 4.1 OH per nm²", "Selective deposition: each precursor, with no inhibitor, on two surfaces. The first is Si(100)-(2×1), with one OH and one H on each dimer, and every OH on the same side of the row, and the second is amorphous SiO₂ with 4.1 OH per nm²"], "method": "Plane-wave PAW DFT, on periodic slabs. Learned potentials quenched any glass and proposed the poses and paths, and r²SCAN+rVV10 refined the lowest, so it gives the structures, bond lengths and charges. The other functionals' energies are single points on those structures, with hybrids only where the slab has a gap. A lower pose or path may exist, and only a few sorts of first reaction were searched.", "known_errors": "Such calculations failed our test of whether they predict a measured selectivity. A kinetic rule, which we fixed beforehand, turned their energies into a call of growth on one surface, on the other, or with no selectivity. It was right for 22 of 50 published cases (44%), where always saying “no selectivity” is right for 25. Of the 25 selective cases it got 6 and had 3 backwards, and it called 9 of the other 25 selective. Where all the functionals agreed it was right for 19 of 38. On 24 further cases it got 11, as does that same guess. This tests the slabs, the energies and that rule together, and says nothing of any one energy's accuracy. The simpler comparisons of rates that are given here weren't tested themselves, and neither they nor the methods' agreement should be read as a forecast of whether or where a film grows. Each surface is one small, ideal patch, which is taken to stay as it is. A rate is that of the most reactive site that was found, however scarce, so a face with few such sites can seem as reactive as one with many. Steps, grain boundaries, dirt, later reactions, the precursor's decomposition in the gas and the growth of nuclei are left out, so a ratio of first steps' rates isn't a film's selectivity. This method's transition states missed our check against measurements: r²SCAN+rVV10 put 18 of 19, mostly of small molecules on silicon and metals, lower against the gas than experiments do, and was off by 0.38 eV on average (76% of their mean size, or 3.7 decades in a rate at 250 °C), and rev-vdW-DF2 by 0.30 eV (59%). A second check judged r²SCAN+rVV10's mean errors by pass marks that we fixed beforehand. Its measurements are mostly of small molecules, and its desorptions mostly of weakly bound ones, near 200 K. The 55 free-energy barriers to desorption from metals were 22% off, mostly too high, which passes, but is no better than guessing one value for all (rev-vdW-DF2 was 30% off, mostly too low, and misses). Without Au and Ag r²SCAN+rVV10's error is 32%, which would miss. The 31 on bare oxides and graphite were 18% off, which passes (rev-vdW-DF2 was 29% off, and misses). The 20 prefactors of desorption were 1.5 decades off, mostly too high, which only just passes, but is no better than guessing one value for all. The 16 free-energy barriers to a first reaction on metals were 26% off, mostly too low, which misses (rev-vdW-DF2 was 26% off, mostly too low, and misses). The 14 free-energy barriers to a layer's decomposition on metals were 51% off, mostly too high, which misses, and is no better than guessing one value for all (rev-vdW-DF2 was 50% off, and misses). The worst was four times too high, in a perfect layer that left its fragments no free site, and 3 more layers gave no value. The 10 chances that a precursor reacts at a collision were 4.2 decades off, too high in 8, which misses, and is no better than guessing one value for all (rev-vdW-DF2 was 4.0 decades off, too high in 8, and misses). About half of those references are our estimates from the dose that saturates a face, whereas the calculation is for its best site. The 12 chances that H₂ or CH₄ reacts at a collision with a metal were 1.6 decades off, too high in 12, which passes (rev-vdW-DF2 was 1.0 decades off, too high in 10, and passes). The 43 full layers' densities were 27% off, which misses. On metals the outcome was right for 42 of 43 molecules that react on heating, and 18 of 27 that leave whole, which misses. Another 5 of its slowest cases hadn't ended. No rate was checked for a precursor of Mo, Ru or Hf, on a native oxide, or for any precursor on a layer. The SiO₂ slab isn't in its lowest form. The values here count from the slab as it was prepared, unless they say otherwise.", "definitions": "Energies are electronic ones, in eV, with no zero-point term. A binding energy, a top and a reaction energy count from the surface and the molecule apart, and are negative where they lie lower. A reaction's top is its highest saddle, or what stands in for one, and its products may lie higher still. Its barrier is that top above the whole molecule's bound state, as it's given. No barrier was searched between that state and the gas or a path's start, so the desorption barrier is taken as the binding's size. A reaction's values are those of the site where its path was followed, and its product may lie lower at another. A table of the fastest reaction's rates takes each method's own fastest at each temperature. A star marks what is bound to the surface, and ·H a molecule or ligand that has taken up a hydrogen.", "rates": {"about": "Rates are by transition-state theory, from each named method's energies on r²SCAN+rVV10's structures, with a value for each temperature. The spread is the range of the methods' logarithms. rev-vdW-DF2 and optB88-vdW are close kin, so their agreement shows little. Gases are ideal, with their translation, rigid rotation, symmetry number and spin. Calculated vibrations are r²SCAN+rVV10's harmonic ones, of the whole molecule and of the surface's light atoms that it engages. A small imaginary one counts as real, and any under 50 cm⁻¹ is raised to that. Estimated vibrations come from a rule of ours, which turns a gas's rigid motions into soft vibrations and is fitted to calculated ones, so their prefactors are only typical ones. On 919 calculated states, most of them outside that fit, it misses the free energy's thermal part by 12% on average (about 13-fold in a rate at 280 °C), and by far more with bulky ligands, so it's shifted to match a like calculated state where there is one. Where H₂ meets a precursor's fragment, the estimate for a top or an added product is instead the median of the like calculated ones, which misses those by 7% on average. Every site is taken to cover 0.2 nm², to match the calculated one, to ignore its neighbours and to trap each molecule that strikes it while it's empty. Desorption follows from that by detailed balance. “At once” marks a constant over kT/h, about 10¹³ s⁻¹, where this theory fails and no spread is given. A reaction's rate is how fast an unreacted site is converted for good, if that were its only reaction. A product can fall back until its by-product leaves, or until a further step uses it up, which is assumed to take a second. Only the time that a site spends unreacted is counted, so a rate can exceed that step's. The rate includes the wait for a molecule, so it can't exceed the collisions, and methods that all reach that limit may still differ on the barrier. Tunnelling, other conformers and a weakly bound molecule's free gliding are left out, so the spread isn't the whole error. These are single steps on an ideal face, and not rates of growth.", "celsius": [250, 400, 550], "pressures_Pa": {"precursor": 10, "co-reactant": 100}}, "surfaces": {"hydroxylated Si": {"is": "Si(100)-(2×1), with one OH and one H on each dimer, and every OH on the same side of the row", "slab's_band_edges_from_the_vacuum_eV": {"r²SCAN+rVV10": {"highest_filled": -4.92, "lowest_empty": -3.38}, "HSE06-D3(BJ)": {"highest_filled": -5.22, "lowest_empty": -3.23}}}, "SiO₂": {"is": "amorphous SiO₂ with 4.1 OH per nm²", "note": "This is one patch of 1.5 nm² of one glass, whose sites differ from each other and from other patches'. It has strained small rings, and hollows about 5 Å deep.", "slab's_band_edges_from_the_vacuum_eV": {"r²SCAN+rVV10": {"highest_filled": -8.15, "lowest_empty": -1.93}, "HSE06-D3(BJ)": {"highest_filled": -9.09, "lowest_empty": -1.75}}}}, "precursor_on_the_clean_surfaces": {"hydroxylated Si": {"cell": "1.18 nm², 84 atoms before the gas, 2×2 k-points and 540 eV", "doubts": ["Some of these results are doubtful; see the notes after them."], "whole_molecule": {"held_by": "1 bond between its Mo and the face's O and 3 hydrogen bonds between its Cl and the face's H", "shortest_distances_Å": {"its Mo to the face's O": 1.83, "its Cl to the face's H": 1.81}, "its_most_stretched_bond": "Mo–Cl, by 14%", "binding_energy_eV": {"r²SCAN+rVV10": -1.67, "rev-vdW-DF2": -1.55, "optB88-vdW": -1.71, "HSE06-D3(BJ)": -1.8, "spread": "0.25 eV (15%)"}, "vibrations": "calculated", "desorption": {"log10_prefactor_per_second_at_400_C": 19.0, "log10_rate_constant_per_second": {"r²SCAN+rVV10": [3.4, 6.9, 9.1], "rev-vdW-DF2": [4.5, 7.8, 9.8], "optB88-vdW": [3.0, 6.6, 8.8], "HSE06-D3(BJ)": [2.1, 5.9, 8.3], "spread": [2.4, 1.9, 1.5]}}}, "fastest_reaction_by_r²SCAN+rVV10_at_400_C": {"equation": "O–H* + MoCl₅ → O–MoCl₄* + HCl", "sort": "exchange of its Cl with the face's O–H", "lengths_at_its_top_Å": {"O–H, parting": 4.87, "H–Cl, forming": 1.29, "Mo–O, forming": 2.99}, "reaction_energy_with_the_by_product_in_the_gas_eV": {"r²SCAN+rVV10": -0.75, "rev-vdW-DF2": -0.68, "optB88-vdW": -0.82}, "desorption_barrier_of_the_by_product_eV": {"r²SCAN+rVV10": 0.33, "rev-vdW-DF2": 0.29, "optB88-vdW": 0.35, "HSE06-D3(BJ)": 0.33, "spread": "0.06 eV (18%)"}, "vibrations": "calculated", "log10_prefactor_per_second_at_400_C": 14.8}, "log10_rate_of_the_fastest_reaction_per_site_per_second": {"r²SCAN+rVV10": [4.1, 4.1, 4.0], "rev-vdW-DF2": [4.1, 4.1, 3.9], "optB88-vdW": [4.1, 4.1, 4.0], "HSE06-D3(BJ)": [4.1, 4.1, 4.0], "spread": [0.0, 0.0, 0.1]}, "other_reactions": [{"equation": "Si–H* + MoCl₅ → Si–Cl* + MoHCl₄", "r²SCAN+rVV10": {"reaction_energy_with_the_by_product_in_the_gas_eV": -0.19}, "notes_on_the_results": {"doubts": ["A path with a saddle 0.43 eV lower was passed over, for its poorer product or its other stages."]}}, {"equation": "Si–H* + MoCl₅ → Si–MoCl₄* + HCl", "doubts": ["Some of these results are doubtful; see the notes after them."], "r²SCAN+rVV10": {"reaction_energy_with_the_by_product_in_the_gas_eV": -0.51}, "notes_on_the_results": {"doubts": ["Another proposed path, which might be lower, came to nothing in DFT."]}}], "notes_on_the_results": {"doubts": ["One of the face's protons moved to, or well towards, another atom under the bound molecule. The binding includes that, and no barrier to it was searched for.", "The search for poses also met a reacted state at about -1.9 eV in r²SCAN+rVV10, below the bound molecule and every product on the surface that is given. No path to it is given, so the molecule may be held more firmly than these values and rates suggest.", "D3's coefficients for Mo switch near these structures, by a step of about 0.08 eV for each such atom, so HSE06-D3(BJ)'s values are less sure."]}}, "SiO₂": {"cell": "1.45 nm², 101 atoms before the gas, 1×1 k-points and 540 eV", "whole_molecule": {"held_by": "1 bond between its Mo and the face's O and 1 hydrogen bond between its Cl and the face's H", "shortest_distances_Å": {"its Mo to the face's O": 2.28, "its Cl to the face's H": 2.11}, "bader_charge_of_the_bound_molecule_e": -0.04, "binding_energy_eV": {"r²SCAN+rVV10": -1.08, "rev-vdW-DF2": -0.9, "optB88-vdW": -1.18, "HSE06-D3(BJ)": -1.15, "spread": "0.28 eV (26%)"}, "vibrations": "calculated", "desorption": {"log10_prefactor_per_second_at_400_C": 17.6, "log10_rate_constant_per_second": {"r²SCAN+rVV10": [8.3, 10.4, 11.7], "rev-vdW-DF2": [10.0, 11.7, 12.8], "optB88-vdW": [7.4, 9.7, 11.1], "HSE06-D3(BJ)": [7.6, 9.9, 11.3], "spread": [2.6, 2.0, 1.7]}}}, "fastest_reaction_by_r²SCAN+rVV10_at_400_C": {"equation": "O–H* + MoCl₅ → O–MoCl₄* + HCl", "doubts": ["Some of these results are doubtful; see the notes after them."], "sort": "exchange of its Cl with the face's O–H", "lengths_at_its_top_Å": {"O–H, parting": 1.83, "H–Cl, forming": 1.31, "Mo–O, forming": 1.96}, "reaction_energy_with_the_by_product_in_the_gas_eV": {"r²SCAN+rVV10": -0.2, "rev-vdW-DF2": -0.15, "optB88-vdW": -0.4, "HSE06-D3(BJ)": -0.35, "spread": "0.25 eV (125%)"}, "the_same_with_the_product_settled_to_a_lower_form_which_the_rates_do_not_use_eV": {"r²SCAN+rVV10": -0.67, "rev-vdW-DF2": -0.5, "optB88-vdW": -0.65, "HSE06-D3(BJ)": -0.72, "spread": "0.22 eV (33%)"}, "desorption_barrier_of_the_by_product_eV": {"r²SCAN+rVV10": 0.34, "rev-vdW-DF2": 0.31, "optB88-vdW": 0.4, "HSE06-D3(BJ)": 0.37, "spread": "0.09 eV (26%)"}, "vibrations": "calculated", "log10_prefactor_per_second_at_400_C": 13.3, "notes_on_the_results": {"doubts": ["Another proposed path, which might be lower, came to nothing in DFT."]}}, "log10_rate_of_the_fastest_reaction_per_site_per_second": {"r²SCAN+rVV10": [3.1, 2.3, 1.8], "rev-vdW-DF2": [2.2, 1.6, 1.2], "optB88-vdW": [4.1, 3.7, 3.1], "HSE06-D3(BJ)": [3.8, 3.0, 2.4], "spread": [1.9, 2.1, 1.9]}, "other_reactions": [{"equation": "MoCl₅ → MoCl₄* + Cl*", "no_result": "DFT followed it, but its top, its product or its rate was unsound, so its values are left out. As calculated it wasn't clearly faster than those that are given, though it might be."}]}}, "comparison": {"about": "These are calculated steps on ideal slabs, and no forecast of whether or where a film grows, even where the methods agree. A rule that we built on such steps called 22 of 50 published cases of selective deposition rightly (44%), where always saying “no selectivity” gets 25. What follows comes from the same states as the rates above. The precursor's uptake is how often an empty site gains it for at least a second. Where the bound molecule stays that long, every collision is assumed to count, less any that a calculated saddle before that state turns back. Otherwise it's the collisions times the chance of its likeliest reaction that leaves its central atom there. It has a range where a product can fall back or carry that atom off, or where the whole molecule, if it ignored its neighbours, would fill most sites but leaves within a second, as the further step that uses that state up takes a second or no time. Where r²SCAN+rVV10 has a by-product leave within that second, its calculated exit is the further step, and gives no range.", "log10_of_the_precursor's_uptake_on_hydroxylated Si_over_that_on_SiO₂": {"r²SCAN+rVV10": [1.0, 1.8, 2.1], "rev-vdW-DF2": [2.0, 2.5, 2.7], "optB88-vdW": [0.0, 0.4, 1.0], "HSE06-D3(BJ)": [0.3, 1.1, 1.6], "spread": [2.0, 2.1, 1.7]}, "at_400_C": "By r²SCAN+rVV10, on hydroxylated Si the precursor is taken up by reacting (O–H* + MoCl₅ → O–MoCl₄* + HCl), at about 10^4 s⁻¹. On hydroxylated Si the precursor also reacts and leaves again (Si–H* + MoCl₅ → Si–Cl* + MoHCl₄), at about 10^3 s⁻¹, which doesn't deposit its central atom but changes the face. On SiO₂ the precursor is taken up by reacting (O–H* + MoCl₅ → O–MoCl₄* + HCl), at about 10^2 s⁻¹. On SiO₂ that reaction may have an easier way than the one that is given, so the rate may be too low. Its calculated uptake is at least tenfold faster on hydroxylated Si by r²SCAN+rVV10, rev-vdW-DF2 and HSE06-D3(BJ), but within tenfold on the two by optB88-vdW. It's over 1 s⁻¹ on both by all 4 methods."}, "run_times": {"about": "Measured hours of all the calculations that this pair draws on, most of which other records share. A card is a GPU.", "programs": ["dft", "dft", "PET-MAD-S 1.6.0", "simple-dftd3 1.7"], "r²SCAN+rVV10": {"core_hours": 818.72}, "rev-vdW-DF2": {"core_hours": 24.66}, "optB88-vdW": {"core_hours": 26.08}, "HSE06-D3(BJ)": {"core_hours": 94.26, "card_hours": 0.06}, "ωB97M-V": {"core_hours": 2.57}, "searches, and other runs": {"core_hours": 446.41, "card_hours": 0.11}}}